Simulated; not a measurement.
{"formula": "NdNi2In", "space_group": "Pmma", "property": "electron–phonon coupling and superconductivity", "method": {"name": "Harmonic phonons and their coupling to the electrons by linear response in r²SCAN, without spin–orbit coupling, and then the isotropic Eliashberg equations, with an assumed μ* of 0.13, the conventional value (arXiv:cond-mat/9604124), which we take at the phonons' root mean square energy", "program": "our DFT code", "known_error": "In our tests on 39 superconductors it gave 0.3 to 5.5 times the measured transition temperature, and typically 1.3 times, on 20 its λ was typically 1.5 times the value inferred from experiment, and a few metals that hardly superconduct, or don't, got transitions of up to 12 K, but no crystal in those tests has 4f moments."}, "notes": ["The mesh of phonons stands for a supercell 12 Å wide. The electrons' smearing of 0.4 eV, with which the phonons were calculated, can hide a weak charge-density wave. For the sums over the Fermi surface, the phonons and their coupling were interpolated onto a much denser mesh.", "The 4f moments of Nd, which would break the pairs and could remove any transition, are left out.", "A transition temperature of zero means that none was found down to 0.1 K.", "The remaining notes are on the crystal's structure and ground state.", "Nd is calculated as trivalent, with its 4f electrons held in the core, so their moment and levels are left out. Its PAW file is pslibrary's, regenerated with an added f projector that was set by agreement with VASP."], "caution": "Some of these results are doubtful; see the notes after them.", "values": {"electron_phonon_coupling_lambda": 0.3, "lambda_by_the_element_that_moves": {"Nd": 0.1, "Ni": 0.11, "In": 0.09}, "three_lowest_branches_share_of_lambda_percent": 25, "most_strongly_coupled_share_of_the_zone_that_gives_half_of_lambda_percent": 42, "superconducting_temperature_without_4f_moments_K": 0.0, "superconducting_temperature_at_other_mu_star_without_4f_moments_K": {"0.10": 0, "0.16": 0}, "superconducting_temperature_anisotropic_without_4f_moments_K": 0.0, "sommerfeld_coefficient_with_phonon_enhancement_mJ_per_K2_per_mol_of_formula_units": 6.1, "states_of_both_spins_at_fermi_level_per_eV_per_atom": 0.5, "plasma_energy_eV": 3.7, "root_mean_square_fermi_speed_1e6_m_per_s": 0.45, "coupling_weighted_logarithmic_mean_phonon_energy_meV": 12, "coupling_weighted_root_mean_square_phonon_energy_meV": 15, "lambda_times_mean_square_phonon_energy_meV2": 63, "phonon_energy_below_which_half_of_lambda_lies_meV": 13, "highest_phonon_energy_meV": 31}, "structure": {"cell": {"a": 5.172, "b": 4.051, "c": 7.104}, "sites": [["Nd", "2e", 0.25, 0, 0.2748], ["Ni", "2b", 0, 0.5, 0], ["Ni", "2e", 0.25, 0, 0.895], ["In", "2f", 0.25, 0.5, 0.6603]], "relaxed_in": "r²SCAN", "starting_structure": "a calculated one from the Materials Project"}, "ground_state": {"method": "r²SCAN", "program": "our DFT code", "energy_above_hull_meV_per_atom": 0, "magnetic_order_without_4f_moments": "none"}, "notes_on_the_results": {"notes": ["The density of states is averaged over much less than 0.1 eV, and a mean over that range differs from it.", "With an eighth of the points on the mesh for the Fermi surface, λ comes out within 1%. The full mesh's density of states is within 3% of the converged one. The phonons' own mesh wasn't refined. At q = (0, 0, 0.5), q = (0, 0.5, 0), q = (0, 0.5, 0.5), q = (0.5, 0, 0.5), q = (0.5, 0.5, 0) and q = (0.5, 0.5, 0.5) in the reciprocal axes of the cell that is given, where a distortion would double the primitive cell, the phonons are merely interpolated, so an instability there could be missed."]}, "run_times": {"this_property": ["Our DFT code, r²SCAN single point, 2 runs (8 atoms): 7 s (72 k-points) and 24 s (560 k-points) on 4 vCPUs (AMD EPYC).", "Our DFT code, r²SCAN relaxation (8 atoms, 280 k-points, 2 steps): 8 s on 16 vCPUs (AMD EPYC).", "Our DFT code, r²SCAN DFPT electron–phonon coupling with its ground state, Boltzmann resistivity and Eliashberg equations (8 atoms, 324 k-points, 12-point q-mesh, 6,144-point fine k- and q-mesh): 19 min on 60 vCPUs (Intel Xeon).", "Together these used 19 vCPU-hours."]}}